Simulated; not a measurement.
{"formula": "Ta0.5Cr0.5Si2", "space_group": "P6_222", "property": "random alloy", "of": {"alloy": "Ta1-xCrxSi2", "x": 0.5}, "method": {"name": "r²SCAN on a special quasirandom cell of 54 atoms, at 0 K and without the entropy of mixing", "program": "The DFT code, and icet 4.0 for the arrangement", "known_error": "We have no test on such alloys, and in our tests on eight alloys of two metals, the mixing energy missed the measured or fitted one by 17 meV per atom on average, and by 48 in Cu–Au."}, "notes": ["In our tests on metals, r²SCAN made strong magnets' moments 14% too large on average, and gave moments to many that have no magnetic order, which can also shift a mixing energy.", "The distances are means over each shared site's 10 nearest atoms.", "Our list of phases has no other structure of this formula, so none was compared.", "r²SCAN puts the magnetic metals Cr, Fe and Co too low in energy beside many of their compounds, so one that has been made can seem unstable, most of all where that element is among its competing phases. In our tests, the formation energies of CoSb, Co₂P, Zr₂Co, HfCo₂, FeGe, FeSi and Cr₃Si lay about 0.1 to 0.2 eV per atom above measured ones, but those of Pt's alloys with Cr or Fe (CrPt₃, FePt, FePt₃ and Fe₃Pt) lay about as far below."], "caution": "Some of these results are doubtful; see the notes after them.", "structure": {"cell": {"a": 4.605, "c": 6.434}, "sites": [[{"Ta": 0.5, "Cr": 0.5}, "3c", 0.5, 0, 0], ["Si", "6i", 0.1617, 0.3234, 0]], "relaxed_in": "r²SCAN", "starting_structure": "one between the relaxed TaSi2 and CrSi2, both begun in the structure of TaSi2, which is a calculated one from the Materials Project"}, "values": {"mixing_energy_meV_per_atom": 71.3, "interaction_parameter_eV_per_shared_site": 0.856, "formation_energy_eV_per_atom": -0.282, "net_spin_moment_μB_per_atom": 0.02, "mean_sizes_of_spin_moments_in_atomic_spheres_μB": {"Cr": 0.44}, "density_g_per_cm3": 7.28, "volume_Å3_per_atom": 13.13, "volume_above_vegards_law_percent": 1.4, "mean_nearest_neighbour_distances_Å": {"Ta–Si": 2.64, "Cr–Si": 2.58}}, "ground_state": {"method": "r²SCAN", "program": "dft", "energy_above_hull_meV_per_atom": 82}, "notes_on_the_results": {"notes": ["The cell has no gap in r²SCAN, so HSE06 wasn't run.", "Among measured and predicted phases the hull is of CrSi2 (I4/mmm) and TaSi2 (P6_422), and lies 11 meV per atom below the end members in this structure, from which the mixing energy is taken.", "The mixing energy takes the end members on the cell's own k-points, and would be 71.4 meV per atom with them on their usual meshes. In our tests on small cells of metals, the k-points left errors of up to 4 meV per atom in the mixing energy.", "Neither end member was found to have moments, and the cell was started with parallel spins on Ta. Another cell, which was started without spin, gave a mixing energy of 71.9 meV per atom, at x = 0.5. No other start was tried, so a lower state may exist.", "Of its spins, 2 of the 6 on Cr ended against the net moment, and none had turned over.", "The structure is the supercell's average, in TaSi2's symmetry, and the atoms lie up to 0.13 Å from its sites. A learned potential took the relaxation's first steps, and DFT finished it.", "The formation energy is relative to antiferromagnetic bcc Cr, bcc Ta and diamond Si.", "The CrSi₂ on the hull lies 21 meV per atom below a measured form, which is in space group P6_422 (COD 1532201)."]}, "run_times": {"this_property": ["r²SCAN single point, 8 runs (9 atoms): from 5 s (384 k-points, light settings) to 9 s (600 k-points) on 4 vCPUs (AMD EPYC), summing to 63 s.", "r²SCAN single point, 4 runs: from 14 s (9 atoms, 840 k-points) to 6.3 min (54 atoms, 140 k-points, spin-polarised) on 16 vCPUs (AMD EPYC), summing to 9.4 min.", "r²SCAN relaxation, 2 runs (9 atoms, 5 steps): 9 s (245 k-points) and 11 s (384 k-points) on 4 vCPUs (AMD EPYC).", "r²SCAN relaxation, 2 runs (54 atoms, 60 k-points, 5 steps): 2.1 min and 13 min (spin-polarised) on 16 vCPUs (AMD EPYC).", "r²SCAN single point with band energies, 4 runs (9 atoms): from 6 s (245 k-points, bands at 20 k-points) to 15 s (384 k-points, bands at 152 k-points) on 4 vCPUs (AMD EPYC), summing to 39 s.", "r²SCAN single point with density of states (9 atoms, 180 k-points, 1,440-point k-mesh for the density of states): 8 s on 4 vCPUs (AMD EPYC).", "r²SCAN+SOC single point with density of states (9 atoms, 180 k-points, 1,440-point k-mesh for the density of states): 11 s on 16 vCPUs (AMD EPYC).", "The learned potential PET-OMat, first guess at the structure, which DFT may not use (9 atoms): 8 s on 4 vCPUs (Intel Xeon).", "The learned potential PET-OMat, relaxations of the shaken end members, with the choice of their supercell (54 atoms): 13 s on 4 vCPUs (Intel Xeon).", "icet and the learned potential PET-OMat, search for a special quasirandom structure, and its relaxation to start DFT from (54 atoms): 41 s on 4 vCPUs (AMD EPYC).", "Together these used 6.8 vCPU-hours.", "Of these, the runs added for a random alloy's supercell (methods run: r²SCAN, a learned potential) used 6.8 vCPU-hours.", "A calculation may also rest on runs that weren't added for it.", "Its runs, timed or not, include those on its pure end members."]}}